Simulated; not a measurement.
{"material": "Zn(0001) on Pb-ended PbTiO₃(100) (tetragonal perovskite structure)", "family": "metal films on ceramics with which they would react", "design": {"metal": "Zn(0001)", "substrate": "PbTiO3(100):Pb"}, "interface": "Zn(0001) on Pb-ended PbTiO₃(100) (tetragonal perovskite structure)", "metal_structure": "hcp", "model": "A clean film on a clean face, at 0 K. It is strained to a common cell with at least six of its atoms to a layer, and never to a smaller one or a multiple of that, even where the two lattices match, so it usually meets the face at many different sites. The work of adhesion is the work to part them, or twice the metal's surface energy if that is less. The contact angle follows from it by the Young–Dupré equation.", "method": "r²SCAN+rVV10 with PAW at 450 eV, in the DFT code. The learned potential PET-MAD searched for the face's reconstruction and the film's placing, and DFT relaxed the lowest that it found, with the ceramic's lower half held and the film's outer layers rigid. There is no dipole correction. Each material's crystal and surface energy, and an insulator's band edges, were calculated once beforehand, and aren't among this design's timed runs.", "check_against_measurements": {"summary": "This method failed its check. On 45 pairs that would react, changes in the work of adhesion were 1.3 J/m² from those of liquid drops, mostly read at second hand, where 0.45 was allowed and predicting none gives 0.94. Under half of the large changes had the right sign. The drops' works were divided by 0.78, for temperature. A real drop lies on the products of its reaction, while this film lies on the unreacted crystal. The angle was not scored, and the height and any barrier are unchecked.", "properties": {}}, "known_limit": "The work to part is the strained film's, while the metal's surface energy is the unstrained one. The contact angle, the cap on the work of adhesion and any interface energy therefore mix the two, and may be biased where the strain changes the film's area by over 5%, as it does in this cell. The size of that bias wasn't calculated.", "warnings": ["This face's ending names its highest atoms, or an ionic crystal's highest cation, which needn't make up its whole outer plane.", "There is no Hubbard U, and no spin unless the metal is a magnet, so electrons that pass to the oxide's cations are poorly described.", "There is no spin–orbit coupling, which weakens the bonds of metallic bismuth, and lowers the conduction edge of a compound of lead or bismuth."], "caution": "Some of these results are doubtful; see the notes after them.", "work_of_adhesion_J_per_m2": 0.66, "work_to_part_J_per_m2": 0.66, "work_to_part_before_sides_relax_J_per_m2": 0.94, "work_to_part_by_PET_MAD_J_per_m2": 0.41, "given_back_as_sides_relax_J_per_m2": {"film": 0.19, "ceramic": 0.08}, "contact_angle_degrees": 82, "metal_surface_energy_J_per_m2": 0.58, "ceramic_surface_energy_mean_of_both_faces_J_per_m2": 1.07, "first_layer_above_highest_ceramic_atom_angstrom": 2.81, "first_layer_to_nearest_ceramic_atom": {"Zn–Ti": {"least_angstrom": 3.93, "mean_angstrom": 5.03, "film_atoms": 15, "film_atoms_near_the_least": 2, "near_means_within_angstrom": 0.35}, "Zn–O": {"least_angstrom": 2.02, "mean_angstrom": 3.31, "film_atoms": 15, "film_atoms_near_the_least": 2, "near_means_within_angstrom": 0.35}, "Zn–Pb": {"least_angstrom": 3.14, "mean_angstrom": 3.41, "film_atoms": 15, "film_atoms_near_the_least": 11, "near_means_within_angstrom": 0.35}}, "in_the_top_angstrom_of_a_cell_of_the_bare_face": "1 Pb and 1 O", "area_angstrom2": 81.7, "film_principal_strains": [-0.0139, -0.0697], "angle_as_laid_between_film_shortest_in_plane_bond_and_face_shortest_repeat_degrees": 19.9, "k_mesh": [3, 3, 1], "electron_barrier_with_HSE06_edges_eV": 1.08, "ceramic_HSE06_gap_on_its_mesh_eV": 2.93, "barrier_range_over_the_middle_atoms_eV": 0.17, "barrier_definition": "The bulk's HSE06 conduction edge, lined up on the electrostatic potential at the slab's middle atoms, less the slab's r²SCAN+rVV10 Fermi level. The range is the span of those atoms' line-ups. That span is between single sites of a thin, relaxed slab, and isn't the mean's error. In 173 test designs the innermost atoms alone moved the mean by at most about 0.25 eV.", "bulk_HSE06_and_r2SCAN_edges_seconds_on_16_CPUs": 9, "crystals": ["PbTiO₃ is indexed in P4mm, with a = 3.874 Å, c = 4.215 Å, as DFT relaxed it. It started from the Crystallography Open Database's entry 2107521, which PET-MAD relaxed first."], "structure_relaxed_by_PET_MAD": {"cell_angstrom": [[-7.749, 4.215, 0.0], [-3.874, -8.43, 0.0], [0.0, 0.0, 31.519]], "elements": ["Ti", "Ti", "Ti", "Ti", "Ti", "O", "O", "O", "O", "O", "O", "O", "O", "O", "O", "Pb", "Pb", "Pb", "Pb", "Pb", "O", "O", "O", "O", "O", "Ti", "Ti", "Ti", "Ti", "Ti", "O", "O", "O", "O", "O", "O", "O", "O", "O", "O", "Pb", "Pb", "Pb", "Pb", "Pb", "O", "O", "O", "O", "O", "Ti", "Ti", "Ti", "Ti", "Ti", "O", "O", "O", "O", "O", "O", "O", "O", "O", "O", "Pb", "Pb", "Pb", "Pb", "Pb", "O", "O", "O", "O", "O", "Zn", "Zn", "Zn", "Zn", "Zn", "Zn", "Zn", "Zn", "Zn", "Zn", "Zn", "Zn", "Zn", "Zn", "Zn", "Zn", "Zn", "Zn", "Zn", "Zn", "Zn", "Zn", "Zn", "Zn", "Zn", "Zn", "Zn", "Zn", "Zn", "Zn", "Zn", "Zn", "Zn", "Zn", "Zn", "Zn", "Zn", "Zn", "Zn", "Zn", "Zn", "Zn", "Zn", "Zn", "Zn", "Zn", "Zn", "Zn", "Zn", "Zn", "Zn", "Zn", "Zn", "Zn", "Zn", "Zn", "Zn", "Zn", "Zn", "Zn"], "positions_angstrom": [[-5.812, -2.273, 5.698], [-5.812, 1.942, 5.698], [-1.937, -2.273, 5.698], [-5.812, -6.488, 5.698], [-9.686, -2.273, 5.698], [-5.812, -0.522, 5.649], [-9.686, -4.737, 5.649], [-1.938, -0.522, 5.649], [-5.812, -4.737, 5.649], [-9.686, -0.522, 5.649], [-7.749, -2.593, 5.5], [-7.749, 1.622, 5.5], [-3.875, -2.593, 5.5], [-3.875, 1.622, 5.5], [-3.875, -6.808, 5.5], [-7.749, -4.272, 7.38], [-7.749, -0.057, 7.38], [-3.874, -4.272, 7.38], [-3.874, -0.057, 7.38], [-7.749, 4.158, 7.38], [-5.812, -2.581, 7.504], [-5.812, 1.634, 7.504], [-1.938, -2.581, 7.504], [-5.812, -6.796, 7.504], [-9.686, -2.581, 7.504], [-5.812, -2.249, 9.474], [-5.812, 1.966, 9.474], [-1.937, -2.249, 9.474], [-5.812, -6.464, 9.474], [-9.686, -2.249, 9.474], [-5.812, -0.485, 9.474], [-9.686, -4.7, 9.474], [-1.937, -0.485, 9.474], [-5.812, -4.7, 9.474], [-9.686, -0.485, 9.474], [-7.749, -2.609, 9.474], [-7.749, 1.606, 9.474], [-3.874, -2.609, 9.474], [-3.874, 1.606, 9.474], [-3.874, -6.824, 9.474], [-7.728, -4.18, 11.343], [-7.744, 0.032, 11.363], [-3.864, -4.181, 11.35], [-3.889, 0.036, 11.369], [-3.892, -8.394, 11.351], [-5.83, -2.607, 11.415], [-5.808, 1.597, 11.395], [-1.943, -2.624, 11.393], [-5.8, -6.831, 11.391], [-9.678, -2.602, 11.412], [-5.8, -2.291, 13.418], [-5.818, 2.016, 13.372], [-1.931, -2.233, 13.382], [-5.821, -6.443, 13.373], [-9.679, -2.275, 13.377], [-5.801, -0.528, 13.425], [-9.682, -4.636, 13.409], [-1.932, -0.461, 13.395], [-5.831, -4.669, 13.374], [-9.677, -0.513, 13.371], [-7.752, -2.641, 13.429], [-7.735, 1.606, 13.323], [-3.875, -2.641, 13.365], [-3.88, 1.607, 13.331], [-3.869, -6.833, 13.386], [-7.785, -4.182, 15.225], [-7.691, 0.15, 15.23], [-3.769, -4.175, 15.19], [-3.887, 0.184, 15.266], [-3.965, -8.288, 15.264], [-5.804, -2.708, 15.347], [-5.796, 1.6, 15.212], [-1.91, -2.684, 15.205], [-5.834, -6.831, 15.225], [-9.715, -2.603, 15.364], [-9.729, -2.081, 17.34], [-12.0, -2.798, 18.384], [-12.609, -5.372, 18.281], [-13.136, -7.894, 18.203], [-13.869, -1.125, 18.182], [-14.381, -3.66, 18.403], [-14.983, -6.221, 18.299], [-11.561, -0.3, 18.352], [-15.65, 0.579, 18.51], [-16.198, -1.996, 18.367], [-16.779, -4.55, 18.494], [-13.443, 1.506, 17.387], [-18.0, -0.283, 18.534], [-18.537, -2.814, 18.362], [-19.125, -5.404, 18.423], [-10.023, -0.628, 21.206], [-12.35, -1.451, 20.661], [-12.85, -3.992, 20.774], [-13.398, -6.517, 21.273], [-14.131, 0.22, 21.198], [-14.642, -2.313, 21.278], [-15.194, -4.847, 20.73], [-15.706, -7.37, 20.718], [-15.966, 1.913, 20.823], [-16.458, -0.624, 20.772], [-16.991, -3.156, 21.129], [-17.504, -5.681, 21.263], [-10.542, -3.139, 21.247], [-11.055, -5.687, 21.114], [-19.345, -3.988, 20.685], [-9.683, -2.002, 23.649], [-12.007, -2.845, 23.649], [-12.524, -5.374, 23.649], [-13.041, -7.903, 23.649], [-13.816, -1.159, 23.649], [-14.332, -3.688, 23.649], [-14.849, -6.217, 23.649], [-11.491, -0.316, 23.649], [-15.624, 0.527, 23.649], [-16.14, -2.002, 23.649], [-16.657, -4.531, 23.649], [-13.299, 1.37, 23.649], [-17.948, -0.316, 23.649], [-18.465, -2.845, 23.649], [-18.981, -5.374, 23.649], [-10.113, -0.598, 26.019], [-12.438, -1.44, 26.019], [-12.954, -3.969, 26.019], [-13.471, -6.498, 26.019], [-14.246, 0.246, 26.019], [-14.762, -2.283, 26.019], [-15.279, -4.812, 26.019], [-15.796, -7.341, 26.019], [-16.054, 1.932, 26.019], [-16.57, -0.598, 26.019], [-17.087, -3.126, 26.019], [-17.604, -5.655, 26.019], [-10.63, -3.126, 26.019], [-11.146, -5.655, 26.019], [-19.412, -3.969, 26.019]]}, "structure_relaxed_by_DFT": {"cell_angstrom": [[-7.749, 4.215, 0.0], [-3.874, -8.43, 0.0], [0.0, 0.0, 31.519]], "elements": ["Ti", "Ti", "Ti", "Ti", "Ti", "O", "O", "O", "O", "O", "O", "O", "O", "O", "O", "Pb", "Pb", "Pb", "Pb", "Pb", "O", "O", "O", "O", "O", "Ti", "Ti", "Ti", "Ti", "Ti", "O", "O", "O", "O", "O", "O", "O", "O", "O", "O", "Pb", "Pb", "Pb", "Pb", "Pb", "O", "O", "O", "O", "O", "Ti", "Ti", "Ti", "Ti", "Ti", "O", "O", "O", "O", "O", "O", "O", "O", "O", "O", "Pb", "Pb", "Pb", "Pb", "Pb", "O", "O", "O", "O", "O", "Zn", "Zn", "Zn", "Zn", "Zn", "Zn", "Zn", "Zn", "Zn", "Zn", "Zn", "Zn", "Zn", "Zn", "Zn", "Zn", "Zn", "Zn", "Zn", "Zn", "Zn", "Zn", "Zn", "Zn", "Zn", "Zn", "Zn", "Zn", "Zn", "Zn", "Zn", "Zn", "Zn", "Zn", "Zn", "Zn", "Zn", "Zn", "Zn", "Zn", "Zn", "Zn", "Zn", "Zn", "Zn", "Zn", "Zn", "Zn", "Zn", "Zn", "Zn", "Zn", "Zn", "Zn", "Zn", "Zn", "Zn", "Zn", "Zn", "Zn"], "positions_angstrom": [[-5.812, -2.273, 5.698], [-5.812, 1.942, 5.698], [-1.937, -2.273, 5.698], [-5.812, -6.488, 5.698], [-9.686, -2.273, 5.698], [-5.812, -0.522, 5.649], [-9.686, -4.737, 5.649], [-1.938, -0.522, 5.649], [-5.812, -4.737, 5.649], [-9.686, -0.522, 5.649], [-7.749, -2.593, 5.5], [-7.749, 1.622, 5.5], [-3.875, -2.593, 5.5], [-3.875, 1.622, 5.5], [-3.875, -6.808, 5.5], [-7.749, -4.272, 7.38], [-7.749, -0.057, 7.38], [-3.874, -4.272, 7.38], [-3.874, -0.057, 7.38], [-7.749, 4.158, 7.38], [-5.812, -2.581, 7.504], [-5.812, 1.634, 7.504], [-1.938, -2.581, 7.504], [-5.812, -6.796, 7.504], [-9.686, -2.581, 7.504], [-5.812, -2.249, 9.474], [-5.812, 1.966, 9.474], [-1.937, -2.249, 9.474], [-5.812, -6.464, 9.474], [-9.686, -2.249, 9.474], [-5.812, -0.485, 9.474], [-9.686, -4.7, 9.474], [-1.937, -0.485, 9.474], [-5.812, -4.7, 9.474], [-9.686, -0.485, 9.474], [-7.749, -2.609, 9.474], [-7.749, 1.606, 9.474], [-3.874, -2.609, 9.474], [-3.874, 1.606, 9.474], [-3.874, -6.824, 9.474], [-7.737, -4.187, 11.343], [-7.74, 0.021, 11.356], [-3.867, -4.189, 11.344], [-3.884, 0.027, 11.362], [-3.887, -8.398, 11.352], [-5.823, -2.6, 11.397], [-5.806, 1.602, 11.378], [-1.939, -2.616, 11.377], [-5.801, -6.826, 11.376], [-9.68, -2.598, 11.394], [-5.799, -2.286, 13.392], [-5.815, 2.015, 13.351], [-1.926, -2.232, 13.356], [-5.819, -6.438, 13.354], [-9.681, -2.263, 13.365], [-5.802, -0.516, 13.385], [-9.676, -4.631, 13.382], [-1.922, -0.452, 13.366], [-5.837, -4.659, 13.347], [-9.682, -0.493, 13.337], [-7.752, -2.623, 13.373], [-7.733, 1.614, 13.29], [-3.869, -2.626, 13.323], [-3.879, 1.62, 13.295], [-3.872, -6.814, 13.343], [-7.786, -4.181, 15.162], [-7.684, 0.156, 15.198], [-3.743, -4.158, 15.145], [-3.892, 0.173, 15.221], [-3.991, -8.295, 15.22], [-5.794, -2.69, 15.302], [-5.792, 1.604, 15.184], [-1.902, -2.666, 15.18], [-5.84, -6.82, 15.202], [-9.71, -2.568, 15.316], [-9.73, -2.09, 17.286], [-12.005, -2.82, 18.32], [-12.604, -5.389, 18.254], [-13.142, -7.928, 18.134], [-13.863, -1.166, 17.996], [-14.38, -3.683, 18.318], [-14.974, -6.238, 18.226], [-11.583, -0.314, 18.261], [-15.642, 0.552, 18.366], [-16.199, -2.012, 18.2], [-16.763, -4.562, 18.323], [-13.419, 1.48, 17.321], [-17.987, -0.302, 18.325], [-18.539, -2.838, 18.246], [-19.114, -5.418, 18.305], [-10.094, -0.63, 20.732], [-12.415, -1.454, 20.65], [-12.942, -3.99, 20.737], [-13.464, -6.529, 20.736], [-14.212, 0.218, 20.726], [-14.74, -2.298, 20.763], [-15.279, -4.846, 20.697], [-15.783, -7.369, 20.752], [-16.036, 1.907, 20.735], [-16.552, -0.617, 20.703], [-17.078, -3.15, 20.776], [-17.591, -5.697, 20.753], [-10.61, -3.138, 20.768], [-11.139, -5.685, 20.735], [-19.408, -4.001, 20.701], [-9.725, -2.02, 23.189], [-12.05, -2.863, 23.189], [-12.566, -5.392, 23.189], [-13.083, -7.921, 23.189], [-13.858, -1.177, 23.189], [-14.374, -3.706, 23.189], [-14.891, -6.235, 23.189], [-11.533, -0.334, 23.189], [-15.666, 0.509, 23.189], [-16.182, -2.02, 23.189], [-16.699, -4.549, 23.189], [-13.341, 1.352, 23.189], [-17.99, -0.334, 23.189], [-18.507, -2.863, 23.189], [-19.023, -5.392, 23.189], [-10.155, -0.615, 25.559], [-12.48, -1.458, 25.559], [-12.997, -3.987, 25.559], [-13.513, -6.516, 25.559], [-14.288, 0.228, 25.559], [-14.805, -2.301, 25.559], [-15.321, -4.83, 25.559], [-15.838, -7.359, 25.559], [-16.096, 1.914, 25.559], [-16.613, -0.615, 25.559], [-17.129, -3.144, 25.559], [-17.646, -5.673, 25.559], [-10.672, -3.144, 25.559], [-11.188, -5.673, 25.559], [-19.454, -3.987, 25.559]]}, "notes_on_the_results": {"warnings": ["The first layer has been pulled out of shape. For 2 of its 15 Zn, the nearest atom of the film's other layers is 3.67 to 3.74 Å away, against 2.76 Å as it was laid. Parting the film just behind that layer wasn't calculated.", "In every placing that PET-MAD tried, some atom left its layer, so this interface is not abrupt.", "By PET-MAD's energies of known phases, these two would react, by 0.11 eV an atom. This is their contact before any new phase has grown."]}, "run_times": ["search of a film's placings with PET-MAD (135 atoms): 115 s on 16 vCPUs (AMD EPYC).", "r²SCAN+rVV10 relaxation of a slab, 5 runs (60 to 135 atoms): 91 to 1,534 s each on 16 vCPUs (AMD EPYC, Intel Xeon).", "r²SCAN+rVV10 levels of a slab (135 atoms): 172 s on 16 vCPUs (Intel Xeon)."]}